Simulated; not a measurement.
{"formula": "LiYF4", "space_group": "I4_1/a", "property": "relaxed structure and ground state", "method": {"name": "r²SCAN", "program": "ABINIT 10.8.3", "in_general": "The crystal is relaxed with density functional theory in ABINIT, a plane-wave PAW code, using r²SCAN, a meta-GGA functional, with spin. DFT starts from a learned potential's guess (PET-MAD or PET-OMat) where that lies near the starting structure, and from the starting structure too where the guess goes far. A few collinear magnetic orders are tried wherever a moment survives, and the relaxation keeps the starting symmetry unless such an order lowers it. All this is at 0 K, for perfectly ordered crystals, without zero-point energy, spin–orbit coupling, a Hubbard U or long-range dispersion forces. ABINIT's PAW files are the JTH set, which was made with PBE.", "caveats": ["With this program's PAW files, the formation energies of some oxides, nitrides and fluorides lay 0.04 to 0.07 eV per atom from another program's in tests."]}, "structure": {"origin_choice": 2, "cell": {"a": 5.162, "c": 10.727}, "sites": [["Li", "4a", 0, 0.25, 0.125], ["Y", "4b", 0, 0.25, 0.625], ["F", "16f", 0.164, 0.0308, 0.7939]], "relaxed_in": "r²SCAN", "starting_structure": "a measured one from the Crystallography Open Database", "before_relaxation": {"space_group": "I4_1/a", "origin_choice": 2, "cell": {"a": 5.164, "c": 10.741}, "sites": [["Li", "4a", 0, 0.25, 0.125], ["Y", "4b", 0, 0.25, 0.625], ["F", "16f", 0.1645, 0.0317, 0.7937]]}}, "values": {"volume_Å3_per_atom": 11.91, "density_g_per_cm3": 3.99, "formation_energy_eV_per_atom": -4.06, "band_gap_eV": 8.91, "least_direct_gap_eV": 8.95, "magnetic_order": "none"}, "measured": ["Measured at an unlisted temperature: a = 5.164 Å and c = 10.741 Å (Garcia and Ryan, Acta Crystallographica C, 1993; COD 2001129). The relaxed volume is 0.2% smaller. In the measured cell, the relaxed fractional coordinates put every atom within 0.01 Å of its measured place."], "notes_on_the_results": {"notes": ["Relaxed LiYF₄: space group I4_1/a, 12 atoms in the primitive cell, 11.91 Å³ per atom, 3.99 g/cm³", "Neighbours: Li has 4 F at 1.89 Å [LiF₄ tetrahedron, angles 102 to 125°]. Y has 8 F (4 at 2.25 and 4 at 2.30 Å) [YF₈ triangular dodecahedron]. F has 1 Li at 1.89 Å and 2 Y at 2.25 and 2.30 Å. The shortest Li–Y distance is 3.65 Å, Li–Li 3.72 Å and Y–Y 3.72 Å.", "Formation energy: −4.060 eV per atom, from bcc Li (space group Im-3m), hcp Y (space group P6_3/mmc, ferromagnetic in r²SCAN, unlike the real metal; the moments lower it by about 40 meV per atom) and F₂ molecules.", "Magnetism: no moments survive from a start with parallel spins.", "Band gap (r²SCAN): 8.91 eV, indirect, from the zone-boundary point k = (0, 0, 1) to Γ. The least direct gap is 8.95 eV, at Γ. Here k is in the reciprocal axes of the conventional cell."]}, "run_times": {"this_calculation": ["ABINIT, r²SCAN single point, 2 runs (12 atoms): 1.7 min (32 k-points, spin-polarised, light settings) and 2.1 min (128 k-points) on 16 vCPUs (AMD EPYC).", "The learned potential PET-OMat, finite-difference Hessian to precondition DFT's relaxation (12 atoms): 10 s on 4 vCPUs (AMD EPYC).", "ABINIT, r²SCAN relaxation (12 atoms, 32 k-points, 2 steps): 2.0 min on 16 vCPUs (AMD EPYC).", "ABINIT, r²SCAN single point with band energies (12 atoms, 75 k-points, bands at 86 k-points): 2.8 min on 16 vCPUs (AMD EPYC).", "Together these used 2.3 vCPU-hours."]}}